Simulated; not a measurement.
{"formula": "SrV7O12", "space_group": "C2/m", "property": "electric field gradients and quadrupole couplings", "method": {"name": "r²SCAN+U (U = 1 eV on V)", "program": "dft", "known_error": "In our tests on 74 crystals, none a known magnet or with a U, 83 quadrupole couplings lay typically 10% from the measured ones, but small ones can be far off, and in four salts with nearly degenerate d orbitals Fe's Mössbauer splittings were mostly 1.6 to 3 times too large."}, "notes": ["The gradients are for atoms at rest. Vzz is the tensor's principal value of largest size. A coupling is the size of eQVzz/h, for the isotope's tabulated quadrupole moment Q (Stone, IAEA, INDC(NDS)-0833, 2021). A site's number counts its element's sites in the structure's order.", "The gradients are those of the magnetic state, whose order, uneven filling of the orbitals or slight distortion can give a site a gradient or an asymmetry that the structure's symmetry forbids. Where it makes a site's atoms differ, the largest is given. An NQR line leaves out the hyperfine field of that order, which would split it.", "The remaining notes are on the crystal's structure and ground state.", "r²SCAN+U can choose the wrong magnetic order, or give one to a crystal that really has none.", "With a U, an order of the d orbitals can distort a crystal far more than it really does."], "caution": "Some of these results are doubtful; see the notes after them.", "structure": {"cell": {"a": 10.556, "b": 7.486, "c": 7.453, "beta": 134.84}, "sites": [["Sr", "2a", 0, 0, 0], ["V", "2b", 0, 0.5, 0], ["V", "2c", 0, 0, 0.5], ["V", "2d", 0, 0.5, 0.5], ["V", "4e", 0.25, 0.25, 0], ["V", "4f", 0.25, 0.25, 0.5], ["O", "4i", 0.1804, 0, 0.4893], ["O", "4i", 0.1872, 0, 0.8748], ["O", "8j", 0.0079, 0.3111, 0.191], ["O", "8j", 0.1895, 0.3171, 0.6917]], "relaxed_in": "r²SCAN+U (U = 1 eV on V)", "starting_structure": "a guess, made by putting other elements into another crystal's structure, and relaxing or resizing it with learned potentials"}, "values": {"sites": {"Sr": {"Vzz_1e21_V_per_m2": -1.0, "asymmetry": 0.52, "isotope": "87Sr", "quadrupole_coupling_size_MHz": 7.4, "highest_NQR_line_MHz": 1.21}, "V1": {"Vzz_1e21_V_per_m2": 7.46, "asymmetry": 0.17, "Vzz_axis": "at 90° to its shortest bond (to O)", "isotope": "51V", "quadrupole_coupling_size_MHz": 9.38, "highest_NQR_line_MHz": 2.0}, "V2": {"Vzz_1e21_V_per_m2": 7.91, "asymmetry": 0.35, "Vzz_axis": "along b", "isotope": "51V", "quadrupole_coupling_size_MHz": 9.94, "highest_NQR_line_MHz": 2.1}, "V3": {"Vzz_1e21_V_per_m2": 7.59, "asymmetry": 0.1, "Vzz_axis": "along c", "isotope": "51V", "quadrupole_coupling_size_MHz": 9.55, "highest_NQR_line_MHz": 2.04}, "V4": {"Vzz_1e21_V_per_m2": -6.87, "asymmetry": 0.34, "Vzz_axis": "at 85° to its shortest bond (to O)", "isotope": "51V", "quadrupole_coupling_size_MHz": 8.64, "highest_NQR_line_MHz": 1.83}, "V5": {"Vzz_1e21_V_per_m2": -6.7, "asymmetry": 0.38, "Vzz_axis": "at 76° to its shortest bond (to O)", "isotope": "51V", "quadrupole_coupling_size_MHz": 8.43, "highest_NQR_line_MHz": 1.78}, "O1": {"Vzz_1e21_V_per_m2": -1.25, "asymmetry": 0.92, "isotope": "17O", "quadrupole_coupling_size_MHz": 0.775, "highest_NQR_line_MHz": 0.207}, "O2": {"Vzz_1e21_V_per_m2": -1.27, "asymmetry": 0.6, "isotope": "17O", "quadrupole_coupling_size_MHz": 0.784, "highest_NQR_line_MHz": 0.222}, "O3": {"Vzz_1e21_V_per_m2": 1.02, "asymmetry": 0.66, "isotope": "17O", "quadrupole_coupling_size_MHz": 0.632, "highest_NQR_line_MHz": 0.177}, "O4": {"Vzz_1e21_V_per_m2": 1.27, "asymmetry": 0.61, "isotope": "17O", "quadrupole_coupling_size_MHz": 0.789, "highest_NQR_line_MHz": 0.223}}}, "ground_state": {"method": "r²SCAN+U", "program": "dft", "energy_above_hull_meV_per_atom": 107, "magnetic_order": "ferromagnetic"}, "notes_on_the_results": {"notes": ["By Löwdin's projections, V1's d orbitals hold 3.23 electrons, and dxy + dx²−y² − (dxz + dyz)/2 − dz² is −0.43, with z along the axis of Vzz; V2's d orbitals hold 3.25 electrons, and dxy + dx²−y² − (dxz + dyz)/2 − dz² is −0.39, with z along the axis of Vzz; V3's d orbitals hold 3.24 electrons, and dxy + dx²−y² − (dxz + dyz)/2 − dz² is −0.39, with z along the axis of Vzz. These counts move charge from anions to cations, so they compare only between sites with like neighbours, and to about 0.03 electron. A positive imbalance makes Vzz more positive, but uneven p orbitals, which aren't counted, often outweigh it.", "At Sr, O1, O2, O3 and O4, a coarser mesh of k-points may change the gradient by up to a quarter, or by 0.04 × 10²¹ V/m² where it is small.", "Where the asymmetry is near 1, Vzz's sign and axis say little.", "The remaining notes are on the crystal's structure and ground state.", "The crystal's relaxation began in space group Im-3 with 20 atoms in the primitive cell, and didn't keep that symmetry.", "The electrons with a U may settle in several states, and this is the lowest that a search found in this cell.", "The crystal comes out as a metal with its U, which suits insulators: a U favours moments, and an order of charges or orbitals that would open a gap can be missed."]}, "run_times": {"this_property": ["r²SCAN+U single point with electric field gradients, 2 runs (20 atoms, spin-polarised): 90 s (500 k-points) and 2.4 min (864 k-points) on 16 vCPUs (AMD EPYC).", "r²SCAN+U single point (20 atoms, 500 k-points, spin-polarised): 87 s on 16 vCPUs (AMD EPYC).", "Together these used 85 vCPU-minutes."]}}